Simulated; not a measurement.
{"formula": "LiInS2", "space_group": "Pna2_1", "property": "the band gap in the modified Becke–Johnson potential, a semilocal stand-in for a hybrid", "method": {"name": "the mBJ potential, starting from the crystal as relaxed in r²SCAN", "program": "VASP 6.6.1", "run_in": "mBJ", "in_general": "Tran and Blaha's potential (2009) is made for gaps. It is self-consistent on the ground state's structure and magnetic order, without spin–orbit coupling. In our tests against measured gaps, it erred by 0.2 eV without bias for 29 common s–p semiconductors, where r²SCAN was 0.55 too low. mBJ averaged 0.7 too low for wide-gap insulators, 0.4 for empty d shells and 1.3 for copper(I). Open d shells can be far off. VASP gives the potential and its levels, and our own scripts find the band edges.", "caveats": ["The authors of mBJ fitted its two parameters to the measured band gaps of 23 solids, and this crystal may have been among them."]}, "structure": {"cell": {"a": 6.934, "b": 8.095, "c": 6.527}, "sites": [["Li", "4a", 0.0852, 0.1242, 0], ["In", "4a", 0.0812, 0.6256, 0.0019], ["S", "4a", 0.081, 0.6279, 0.3818], ["S", "4a", 0.083, 0.1231, 0.3751]], "relaxed_in": "r²SCAN", "starting_structure": "a measured one from the Crystallography Open Database"}, "values": {"band_gap_in_mBJ_in_eV": 3.43, "excess_of_the_least_direct_gap_over_the_band_gap_in_mBJ_in_eV": 0}, "notes_on_the_results": {"notes": ["Band gap in mBJ, by VASP, on the structure that r²SCAN gave: 3.43 eV, direct, at Γ.", "The potential's strength c, which follows from the cell's mean of |∇ρ|/ρ, is 1.28. Becke and Johnson's own potential has c = 1.", "Band gap in r²SCAN itself, by our DFT code in the ground state: 2.76 eV, direct, at Γ."]}, "run_times": {"this_calculation": ["VASP, mBJ ground state and band-edge search (16 atoms, 36 k-points): 4.1 min on 16 vCPUs (AMD EPYC)."]}}